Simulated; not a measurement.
{"formula": "MoFe2Ge3", "space_group": "Pmc2_1", "property": "magnetocrystalline anisotropy and orbital moments", "method": {"name": "r²SCAN with spin–orbit coupling, in the projected form, by second variation, summed by tetrahedra, without the spins' canting", "program": "dft", "known_error": "On 20 ferromagnetic metals in our tests, given their measured structures and orders, it had the measured easy direction for 16 and the anisotropy constant within a factor of two for 10, but another order can reverse its sign. r²SCAN has no unique form for spins that can tilt. On 60 random magnets with small cells, in the DFT code but with smearing, older PAW data and coarser k-meshes, the spin–orbit part in its multicollinear form, which we trust less, differed from the projected form's by a median of 21%, and had the other sign for 6."}, "notes": ["The anisotropy field is 2K/M, the magnetic hardness is √(K/μ₀M²), and the bound on the energy product is for a coercivity as large as that field.", "The anisotropy is for 0 K, and includes the dipolar energy. We haven't tested the orbital moments against measurements.", "An element's sites are numbered as they come in the structure.", "The remaining notes are on the crystal's structure and ground state.", "r²SCAN puts the magnetic metals Cr, Fe and Co too low in energy beside many of their compounds, so one that has been made can seem unstable, most of all where that element is among its competing phases.", "r²SCAN can give a metal moments that are too large, or that the real one lacks, and can choose the wrong order."], "structure": {"cell": {"a": 3.476, "b": 8.945, "c": 5.625}, "sites": [["Mo", "2a", 0, 0.1, 0], ["Fe", "2a", 0, 0.2357, 0.4899], ["Fe", "2b", 0.5, 0.4457, 0.5136], ["Ge", "2a", 0, 0.3905, 0.8374], ["Ge", "2b", 0.5, 0.0822, 0.6661], ["Ge", "2b", 0.5, 0.2836, 0.1765]], "relaxed_in": "r²SCAN", "starting_structure": "a calculated one from the Alexandria database"}, "values": {"anisotropy_constant_MJ_per_m3": 0.23, "anisotropy_energy_meV_per_magnetic_atom": 0.062, "easy_axis": "a", "hard_axis": "c", "direction_is_clear_of_the_k_point_error": true, "anisotropy_field_T": 0.98, "magnetic_hardness_parameter": 0.92, "bound_on_the_energy_product_kJ_per_m3": 67, "spin_magnetisation_T": 0.58, "orbital_moments_μB": {"spins along a": {"Mo": -0.003, "Fe1": 0.067, "Fe2": 0.065, "Ge1": -0.001, "Ge3": -0.002}, "spins along b": {"Mo": -0.005, "Fe1": 0.069, "Fe2": 0.066, "Ge1": -0.002, "Ge3": -0.001}}}, "ground_state": {"method": "r²SCAN", "program": "dft", "energy_above_hull_meV_per_atom": 116, "magnetic_order": "ferromagnetic"}, "notes_on_the_results": {"notes": ["Spin–orbit coupling is added to the collinear state by second variation. In r²SCAN the spin moments within atomic spheres are Mo −0.09, Fe1 2.48, Fe2 2.39, Ge1 −0.07, Ge2 −0.04, Ge3 −0.07 μB.", "The easiest direction is a. Spins along b cost 0.062 meV per magnetic atom more, and along c, the hardest, 0.110. The barrier between the first two is K = 0.227 MJ/m³, to within about 0.047 from the k-points and how they are summed.", "In meV per magnetic atom, the energy along b less that along a is made of +0.0380 from spin–orbit coupling in second variation with smearing, +0.0084 from removing the smearing and +0.0155 from the dipolar fields between the atoms (without a sample's shape). Half the change in each element's spin–orbit energy is Mo +0.0756, Fe −0.0177, Ge −0.0217. That splits what two elements cause together equally between them, and would add up to the first part if second order were exact.", "Orbital moments are means over a site's atoms, projected on orthogonalised (Löwdin) atomic orbitals, in second variation, and positive where parallel to the atom's spin.", "The dipolar part is summed over the spin density of the run without spin–orbit coupling. It leaves out each atom's field on itself, taking an atom to be all the points that lie nearest to it.", "In its projected form, r²SCAN sees the spin density only along the direction that is being tested, so a tilt of the spins away from that direction has no exchange field. Symmetry lets the spins cant when they lie along some of these directions. The projected form leaves out the energy of that canting, which can exceed the whole anisotropy, and reverse its sign.", "The finest k-mesh has 3,080 points. The directions' energies are summed on it by tetrahedra, which have no smearing but converge more slowly with the k-mesh. The density, the spin and orbital moments and the elements' shares have a Gaussian smearing of 0.1 eV. The PAW data and the cutoff, of 561 eV, are the defaults of the DFT code."]}, "run_times": {"this_property": ["r²SCAN single point (12 atoms, 385 k-points, spin-polarised): 77 s on 8 vCPUs (Intel Xeon).", "NumPy and SciPy, dipolar sum over the spin density: 10 s on 8 vCPUs (Intel Xeon).", "r²SCAN single point with force-theorem magnetic anisotropy, continued from the converged state (12 atoms, 385 k-points, 3,080-point k-mesh for the non-self-consistent bands, spin-polarised): 7.6 min on 8 vCPUs (Intel Xeon).", "Together these used 73 vCPU-minutes."]}}